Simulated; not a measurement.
{"formula": "NbRh2", "space_group": "Cmmm", "property": "orbital make-up of the electronic states", "method": {"name": "r²SCAN, with Löwdin's projections of the states", "program": "our DFT code", "known_error": "In our tests on 61 crystals, our DFT code and VASP agreed within 0.05 eV on a centre and 1 point on a share nine times in ten, but another choice of orbitals often changes a share by 10 to 60% of itself, and typically moves a centre by 0.1 eV, or by 0.3 for an early metal's d and 0.7 for a metal's p."}, "notes": ["Our DFT code projects the states on free atoms' orbitals, made orthogonal by Löwdin's method, and our own script averages over energy, so counts and shares are approximate.", "A shell's centre is the mean energy of the middle 80% of its filled states, over all its element's atoms, and its marks are the means around their 10% and 90% points. Its count includes its share of the bonds, so a formally empty shell has one too.", "Energies are from the Fermi level, and states are counted down to −12 eV, or −17 for Nb 4d. A shell may have gaps between its marks, so its centre is a mean and needn't be a level. Weight in a distant band can pull a mark far out, and the centre too.", "Densities of states are of both spins, and are converged to about 5%, except beside narrow peaks and in dips. Those at the Fermi level are averaged over about 0.1 eV, so beside a steep edge they take in its tail.", "The rest of the states lies in shells that aren't named, such as most elements' outer s, or in no orbital, as between the atoms. Most metals' empty p shells aren't projected on, so their neighbours' counts and shares take in part of that weight."], "structure": {"cell": {"a": 3.898, "b": 11.988, "c": 3.83}, "sites": [["Nb", "4i", 0, 0.3455, 0], ["Rh", "2a", 0, 0, 0], ["Rh", "2c", 0.5, 0, 0.5], ["Rh", "4j", 0, 0.1665, 0.5]], "relaxed_in": "r²SCAN", "starting_structure": "a calculated one from the Open Quantum Materials Database"}, "values": {"filled_shells": {"Nb 4d": {"electrons_per_atom": 4.0, "centre_eV": -3.28, "lower_mark_eV": -5.5, "upper_mark_eV": -0.9}, "Rh 4d": {"electrons_per_atom": 8.2, "centre_eV": -3.25, "lower_mark_eV": -5.3, "upper_mark_eV": -1.2}}, "states_at_the_fermi_level_per_eV_per_atom": 0.57, "mean_states_per_eV_per_atom_in_ranges_from_the_fermi_level": {"−1.5 to 0 eV": 0.77, "−0.3 to 0 eV": 0.43, "0 to 0.3 eV": 0.74, "0 to 1.5 eV": 0.95}, "shares_at_the_fermi_level_percent": {"Rh 4d": 49, "Nb 4d": 43, "the rest": 8}, "states_at_the_fermi_level_per_eV_per_atom_of_its_element": {"Nb 4d": 0.74, "Rh 4d": 0.42}}, "ground_state": {"method": "r²SCAN", "program": "our DFT code", "energy_above_hull_meV_per_atom": 0, "magnetic_order": "none"}, "notes_on_the_results": {"notes": ["Within 1.5 eV of the Fermi level the density of states, per eV and atom and averaged over about 0.1 eV, is highest (1.40) at the lower end of that range. Within 1.5 eV of the Fermi level it is lowest (0.40) at −0.20 eV."]}, "run_times": {"this_property": ["Our DFT code, r²SCAN single point with density of states (6 atoms, 900 k-points, 5,508-point k-mesh for the density of states): 21 s on 16 vCPUs (AMD EPYC)."]}}